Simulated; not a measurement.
{"formula": "YNi", "space_group": "Pnma", "property": "relaxed structure and ground state", "method": {"name": "rev-vdW-DF2", "program": "VASP 6.6.1", "in_general": "The crystal is relaxed with density functional theory in VASP, a plane-wave PAW code, using rev-vdW-DF2, a nonlocal van der Waals functional, with spin. DFT starts from a learned potential's guess (PET-MAD or PET-OMat) where that lies near the starting structure, and from the starting structure too where the guess goes far. A few collinear magnetic orders are tried wherever a moment survives, and the relaxation keeps the starting symmetry unless such an order lowers it. All this is at 0 K, for perfectly ordered crystals, without zero-point energy, spin–orbit coupling or a Hubbard U. VASP gives the energies, forces and stresses, and our own optimiser moves the atoms and the cell, with the stress corrected for the finite cutoff."}, "values": {"volume_Å3_per_atom": 19.74, "density_g_per_cm3": 6.21, "formation_energy_eV_per_atom": -0.483, "band_gap_eV": 0.0, "magnetic_order": "none"}, "structure": {"cell": {"a": 7.025, "b": 4.162, "c": 5.401}, "sites": [["Y", "4c", 0.179, 0.25, 0.1343], ["Ni", "4c", 0.0373, 0.25, 0.6264]], "relaxed_in": "rev-vdW-DF2", "starting_structure": "a measured one from the Crystallography Open Database", "before_relaxation": {"space_group": "Pnma", "cell": {"a": 7.156, "b": 4.124, "c": 5.515}, "sites": [["Y", "4c", 0.1798, 0.25, 0.1325], ["Ni", "4c", 0.0357, 0.25, 0.6233]]}}, "measured": ["Measured at an unlisted temperature: a = 7.156 Å, b = 4.124 Å and c = 5.515 Å (Klepp and Parthé, Acta Crystallographica B 36, 3093, 1980; COD 2106095). The relaxed volume is 3.0% smaller. In the measured cell, the relaxed fractional coordinates put every atom within 0.03 Å of its measured place."], "notes_on_the_results": {"notes": ["Relaxed YNi: space group Pnma, 8 atoms in the primitive cell, 19.74 Å³ per atom, 6.21 g/cm³", "Neighbours: Y has 7 Ni (1 at 2.84, 5 at 2.88 and 1 at 2.92 Å) and 6 Y (4 at 3.55 and 2 at 3.57 Å). Ni has 2 Ni at 2.54 Å (110° apart) and 7 Y (1 at 2.84, 5 at 2.88 and 1 at 2.92 Å).", "Formation energy: −0.483 eV per atom, from hcp Y (space group P6_3/mmc) and ferromagnetic fcc Ni (space group Fm-3m).", "Magnetism: no moments. No lower state came from starting with parallel or opposed spins.", "Band gap (rev-vdW-DF2): none, so it is a metal. The density of states at the Fermi level, averaged over about 0.1 eV, is 0.79 per eV per atom."]}, "run_times": {"this_calculation": ["VASP, rev-vdW-DF2 single point, 15 runs (8 atoms): from 78 s (210 k-points, light settings) to 5.7 min (36 k-points, spin-polarised, light settings) on 16 vCPUs, summing to 46 min.", "VASP, rev-vdW-DF2 single point, 2 runs (16 atoms, 105 k-points, spin-polarised, light settings): 6.4 to 7.4 min each on 32 vCPUs (AMD EPYC).", "The learned potential PET-OMat, finite-difference Hessian to precondition DFT's relaxation, 2 runs (8 atoms): 10 to 12 s each on 4 vCPUs (AMD EPYC).", "VASP, rev-vdW-DF2 relaxation, 2 runs (8 atoms): 7.3 min (280 k-points, 3 steps) and 11 min (120 k-points, 7 steps) on 16 vCPUs.", "VASP, rev-vdW-DF2 single point with band energies (8 atoms, 280 k-points, bands at 150 k-points): 4.7 min on 16 vCPUs (AMD EPYC).", "Together these used 26 vCPU-hours."]}}